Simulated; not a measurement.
{"formula": "Rh2MnSn", "space_group": "Fm-3m", "property": "orbital make-up of the electronic states", "method": {"name": "r²SCAN, with Löwdin's projections of the states", "program": "our DFT code", "known_error": "In our tests on 61 crystals, our DFT code and VASP agreed within 0.05 eV on a centre and 1 point on a share nine times in ten, but another choice of orbitals often changes a share by 10 to 60% of itself, and typically moves a centre by 0.1 eV, or by 0.3 for an early metal's d and 0.7 for a metal's p."}, "notes": ["Our DFT code projects the states on free atoms' orbitals, made orthogonal by Löwdin's method, and our own script averages over energy, so counts and shares are approximate.", "A shell's centre is the mean energy of the middle 80% of its filled states, over all its element's atoms, and its marks are the means around their 10% and 90% points. Its count includes its share of the bonds, so a formally empty shell has one too.", "Energies are from the Fermi level, and states are counted down to −12 eV, or −17 for Sn 5s and Sn 5p. A shell may have gaps between its marks, so its centre is a mean and needn't be a level. Weight in a distant band can pull a mark far out, and the centre too.", "Densities of states are of both spins, and are converged to about 5%, except beside narrow peaks and in dips. Those at the Fermi level are averaged over about 0.1 eV, so beside a steep edge they take in its tail.", "The rest of the states lies in shells that aren't named, such as most elements' outer s, or in no orbital, as between the atoms. Most metals' empty p shells aren't projected on, so their neighbours' counts and shares take in part of that weight.", "These states are calculated without spin–orbit coupling, which would split Sn 5p.", "The remaining notes are on the crystal's structure and ground state.", "r²SCAN can give a metal moments that are too large, or that the real one lacks, and can choose the wrong order."], "structure": {"cell": {"a": 6.253}, "sites": [["Rh", "8c", 0.25, 0.25, 0.25], ["Mn", "4a", 0, 0, 0], ["Sn", "4b", 0.5, 0.5, 0.5]], "relaxed_in": "r²SCAN", "starting_structure": "a calculated one from the Alexandria database"}, "values": {"filled_shells": {"Rh 4d": {"electrons_per_atom": 8.5, "centre_eV": -2.96, "lower_mark_eV": -5.1, "upper_mark_eV": -1.4}, "Mn 3d": {"electrons_per_atom": 5.5, "centre_eV": -3.11, "lower_mark_eV": -4.9, "upper_mark_eV": -1.4}, "Sn 5s": {"electrons_per_atom": 1.3, "centre_eV": -8.92, "lower_mark_eV": -10.1, "upper_mark_eV": -4.1}, "Sn 5p": {"electrons_per_atom": 2.8, "centre_eV": -4.48, "lower_mark_eV": -6.3, "upper_mark_eV": -1.5}}, "states_at_the_fermi_level_per_eV_per_atom": 0.29, "mean_states_per_eV_per_atom_in_ranges_from_the_fermi_level": {"−1.5 to 0 eV": 0.54, "−0.3 to 0 eV": 0.31, "0 to 0.3 eV": 0.31, "0 to 1.5 eV": 0.51}, "shares_at_the_fermi_level_percent": {"Rh 4d": 56, "Sn 5p": 21, "Mn 3d": 9, "Sn 5s": 2, "the rest": 13}, "states_at_the_fermi_level_per_eV_per_atom_of_its_element": {"Rh 4d": 0.32, "Mn 3d": 0.099, "Sn 5s": 0.024, "Sn 5p": 0.24}}, "ground_state": {"method": "r²SCAN", "program": "our DFT code", "energy_above_hull_meV_per_atom": 0, "magnetic_order": "ferromagnetic"}, "notes_on_the_results": {"notes": ["Within 1.5 eV of the Fermi level the density of states, per eV and atom and averaged over about 0.1 eV, is highest (1.23) at −1.20 eV. Within 1.5 eV of the Fermi level it is lowest (0.17) at −0.50 eV.", "The remaining notes are on the crystal's structure and ground state.", "The crystal's relaxation began in space group I4/mmm with 4 atoms in the primitive cell, and ended within 0.03 Å of the higher symmetry of space group Fm-3m."]}, "run_times": {"this_property": ["Our DFT code, r²SCAN single point with density of states (4 atoms, 10×10×10 k-mesh, 18×18×18 k-mesh for the density of states, spin-polarised): 33 s on 4 vCPUs (AMD EPYC)."]}}